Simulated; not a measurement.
{"formula": "HfTiCSb", "space_group": "P-3m1", "property": "Mössbauer parameters", "of": {"nucleus": "121Sb"}, "method": {"name": "r²SCAN", "program": "dft", "known_error": "In our tests its isomer shifts missed 16 measured ones by 0.5 mm/s on average, and its quadrupole couplings missed 83 measured ones of various elements, three of them Sb's, by 10% in the median."}, "notes": ["The parameters are for atoms at rest. Velocities are for the γ ray of 37.13 keV. The coupling is eQVzz, for the ground level's tabulated quadrupole moment Q of −543 mb (Stone, IAEA, INDC(NDS)-0833, 2021).", "The isomer shift is against InSb, from the density at the nucleus by a straight line that is fitted to the measured shifts of 16 sites. In our tests that line put InSb itself at +0.47 mm/s, and not at zero. How well it ranks similar crystals hasn't been tested.", "Spin–orbit coupling is left out, which can move the gradients at and beside Hf and Sb. In our tests it moved some heavy elements' by next to nothing, and Bi's in Bi₂Se₃ by over half."], "structure": {"cell": {"a": 3.335, "c": 13.399}, "sites": [["Hf", "2d", "1/3", "2/3", 0.0908], ["Ti", "2d", "1/3", "2/3", 0.4209], ["C", "1a", 0, 0, 0], ["C", "1b", 0, 0, 0.5], ["Sb", "2d", "1/3", "2/3", 0.7382]], "relaxed_in": "r²SCAN", "starting_structure": "a calculated one from the Open Quantum Materials Database"}, "values": {"sites": {"Sb": {"isomer_shift_mm_per_s": 0.19, "quadrupole_coupling_mm_per_s": 9.2, "Vzz_1e21_V_per_m2": -21.0, "asymmetry": 0, "Vzz_axis": "along c"}}}, "ground_state": {"method": "r²SCAN", "program": "dft", "energy_above_hull_meV_per_atom": 41, "magnetic_order": "none"}, "notes_on_the_results": {"notes": ["By Löwdin's projections, Sb's valence shell holds 1.60 s and 3.58 p electrons, of which the p orbital along the axis of Vzz holds 1.35 electrons, and the two across it 1.12 each on average. These counts move charge from anions to cations, so they compare only between sites with like neighbours, and to about 0.03 electron. In our tests such counts followed large changes of a gradient, but not always those of about 10%. In a few test crystals an s electron was worth about −19 mm/s of shift, and a p electron +1."]}, "run_times": {"this_property": ["r²SCAN single point with electric field gradients, 2 runs (8 atoms): 19 s (1,805 k-points) and 24 s (3,456 k-points) on 16 vCPUs (Intel Xeon).", "r²SCAN single point (8 atoms, 900 k-points): 43 s on 4 vCPUs (Intel Xeon).", "Together these used 14 vCPU-minutes."]}}